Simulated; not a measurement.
{"formula": "La6CoAu2N", "space_group": "P2_1/c", "property": "magnetic ground state among collinear orders", "method": {"name": "r²SCAN", "program": "dft", "known_error": "On metals of V to Ni other than oxides and halides in our tests, it told rightly whether a magnet has a net moment or is an antiferromagnet in 82 of 96, made strong magnets' net moments 14% too large on average, and gave moments to 13 of 22 that have no magnetic order. Its competing phases and elements may have used any of our builds. Put on one zero, their energies agreed within 0.13 meV per atom in nine of ten, but about one magnetic run in fifty ended in another state."}, "notes": ["The values leave out spin–orbit coupling."], "values": {"magnetic_order": "none", "kind_of_order_is_decided_in_this_method": true, "net_moment_μB_per_formula_unit": 0.0}, "structure": {"cell": {"a": 6.97, "b": 7.487, "c": 12.546, "beta": 123.38}, "sites": [["La", "4e", 0.1477, 0.0252, 0.263], ["La", "4e", 0.2556, 0.6903, 0.0587], ["La", "4e", 0.3683, 0.2037, 0.052], ["Co", "2a", 0, 0, 0], ["Au", "4e", 0.3009, 0.0858, 0.7572], ["N", "2d", 0.5, 0, 0.5]], "relaxed_in": "r²SCAN", "starting_structure": "a calculated one from the Alexandria database"}, "ground_state": {"method": "r²SCAN", "program": "dft", "energy_above_hull_meV_per_atom": 78}, "notes_on_the_results": {"notes": ["No lower state came from starting with parallel or opposed spins."]}}